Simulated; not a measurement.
{"formula": "RbTbSe2", "space_group": "R-3m", "property": "an insulator's quasiparticle gap, as photoemission measures it", "method": {"name": "G₀W₀, starting from the crystal as relaxed in r²SCAN+rVV10", "program": "dft", "settings": {"start": "PBE"}, "as_run": ["G₀W₀ from PBE, by the DFT code, on the structure that r²SCAN+rVV10 relaxed in the DFT code, with the screening's full dependence on frequency and without spin–orbit coupling or phonons."], "by_quantity": ["band gap, least direct gap: G₀W₀ from PBE"], "in_general": "One step of many-body perturbation theory corrects a starting functional's band edges for screened exchange and correlation. Excitons, phonons and spin–orbit coupling, which usually lower absorption edges, are left out. Started from r²SCAN it averaged 0.1 eV above 24 simple solids' measured gaps, and started from HSE06 0.3, scattering by 0.2. From r²SCAN, shallow filled d levels left gaps too narrow, by 1.4 eV in CuCl and 0.5 in ZnO, probably partly because our basis is incomplete. The DFT code calculates the quasiparticle levels. Our own scripts extrapolate them in plane waves and k-points, interpolate the corrections onto the crystal's denser bands, and for heavy atoms may estimate spin–orbit coupling from its effect in r²SCAN.", "caveats": ["One step of GW depends on its start. From PBE it usually leaves gaps too narrow, most with shallow filled d levels, or where it more than doubles PBE's gap.", "Our PAW files hold the 4f electrons of Tb in the core, as those of a trivalent ion, so its 4f moments and levels are left out unless a method treats that shell by name."]}, "notes": ["G₀W₀ from PBE, by the DFT code, on the structure that r²SCAN+rVV10 relaxed in the DFT code, with the screening's full dependence on frequency and without spin–orbit coupling or phonons.", "The 4f electrons of Tb are held in the core, so this is the gap between the other bands, and any 4f level inside it is missed. There is no harder PAW file with that core, so every run has the usual one for Tb."], "structure": {"cell": {"a": 4.207, "c": 23.691}, "sites": [["Rb", "3a", 0, 0, 0], ["Tb", "3b", 0, 0, 0.5], ["Se", "6c", 0, 0, 0.2327]], "relaxed_in": "r²SCAN+rVV10", "starting_structure": "a measured one from the Crystallography Open Database"}, "values": {"band_gap_by_G₀W₀_from_PBE_in_eV": 3.28, "least_direct_gap_by_G₀W₀_from_PBE_in_eV": 4.04, "excess_of_the_least_direct_gap_over_the_band_gap_by_G₀W₀_from_PBE_in_eV": 0.75}, "notes_on_the_results": {"notes": ["Band gap by G₀W₀: 3.28 eV, indirect, from Γ to the zone-boundary point k = (0, 0.5, 1). The least direct gap is 4.04 eV, at the zone-boundary point k = (0, 0.5, 1). Here k is in the reciprocal axes of the conventional cell.", "In PBE, G₀W₀'s two edge states lie 1.86 eV apart. With bare exact exchange in place of PBE's exchange and correlation they would lie 8.3 eV apart, so screening takes back 5.1 eV. The quasiparticles' weights Z are 0.77 at the top and 0.80 at the bottom.", "Convergence: 128 k-points, with the screening and the empty bands cut off at 100 eV, give an unconverged 3.04 eV. Extrapolating the mesh, from 49 and 128 points, changes that by 0.00 eV. Extrapolating the basis, by runs with harder PAW files and cutoffs of up to 400 eV on a coarser mesh, and by a remainder that is fitted to higher cutoffs in small cells, changes it by +0.24 eV. The numerical error is about ±0.06 eV, mostly from the basis."], "on_the_method": {"caveats": ["The numerical error is about ±0.06 eV, mostly from the basis."], "uncertainty_of_the_calculation": {"band gap": "0.06 eV"}}}, "run_times": {"this_calculation": ["G₀W₀@PBE quasiparticle energies with their ground state, 5 runs (4 atoms): from 10 s (4 k-points, 301 bands, 100 eV screening cutoff) to 1.7 min (49 k-points, 301 bands, 100 eV screening cutoff) on 4 vCPUs (AMD EPYC), summing to 4.8 min.", "G₀W₀@PBE quasiparticle energies with their ground state, 2 runs (4 atoms): 3.3 min (4 k-points, 2,225 bands, 400 eV screening cutoff) and 4.4 min (128 k-points, 301 bands, 100 eV screening cutoff) on 16 vCPUs (Intel Xeon).", "r²SCAN+rVV10 single point with band energies, 2 runs (4 atoms, 100 k-points): 4 s (bands at 12 k-points) and 6 s (bands at 11 k-points) on 4 vCPUs (AMD EPYC).", "Together these used 2.4 vCPU-hours."]}}